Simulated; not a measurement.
{"formula": "PbHo2S4", "space_group": "Pnma", "property": "band gap", "method": {"name": "HSE06, without phonons or spin–orbit coupling, but for the values that name the coupling", "program": "Our DFT code (and our DFT code for the ground state's spin–orbit coupling)", "known_error": "In our tests on 56 compounds of Tl, Pb or Bi, HSE06 without spin–orbit coupling missed the measured gap by 0.5 eV on average, and was usually too wide."}, "notes": ["HSE06's band edges were sought on its k-mesh, at points where the ground state's bands lie at or near their edges, and where its own levels pointed to a narrower gap. So a place that symmetry doesn't fix is usually taken from those bands, and is only rough.", "Real 4f levels can lie within the gap, and absorb light below it.", "In our tests on 16 gaps under 4 eV, HSE06 with the coupling was 0.2 eV narrower than measured on average, and it can be 1 eV narrower in an ionic crystal.", "Coordinates of k are in the reciprocal axes of the conventional cell.", "The remaining notes are on the crystal's structure and ground state.", "Ho is calculated as trivalent, with its 4f electrons held in the core, so their moment and levels are left out. Its PAW file is pslibrary's, regenerated with an added f projector that was set by agreement with VASP."], "structure": {"cell": {"a": 12.013, "b": 3.957, "c": 14.354}, "sites": [["Pb", "4c", 0.2238, 0.25, 0.1627], ["Ho", "4c", 0.0615, 0.25, 0.3911], ["Ho", "4c", 0.0833, 0.25, 0.8991], ["S", "4c", 0.0873, 0.25, 0.5772], ["S", "4c", 0.2937, 0.25, 0.8292], ["S", "4c", 0.3727, 0.25, 0.5268], ["S", "4c", 0.4842, 0.25, 0.2879]], "relaxed_in": "r²SCAN", "starting_structure": "a calculated one from the Materials Project"}, "values": {"band_gap_eV": 3.13, "gap_type": "indirect", "valence_top_at": "Γ", "conduction_bottom_at": "near k = (0.06, 0.42, 0.33)", "least_direct_gap_eV": 3.18, "least_direct_gap_at": "Γ", "band_gap_with_spin_orbit_eV": 2.71, "least_direct_gap_with_spin_orbit_eV": 2.94}, "ground_state": {"method": "r²SCAN", "program": "Our DFT code, and our DFT code for spin–orbit coupling", "energy_above_hull_meV_per_atom": 0, "band_gap_eV": 2.68, "band_gap_with_spin_orbit_eV": 2.26, "magnetic_order_without_4f_moments": "none"}, "notes_on_the_results": {"notes": ["The gap with spin–orbit coupling is HSE06's, less the 0.42 eV that the coupling takes from the gap in r²SCAN on this structure. That is only an estimate. The least direct gap with it is estimated in the same way. HSE06 itself wasn't run with the coupling, which the build that ran it can't add with 4f electrons in the core.", "The remaining notes are on the crystal's structure and ground state.", "The earlier builds can't add it with PAW files that hold 4f electrons in the core. The two runs' gaps are 2.24 eV with the coupling and 2.66 eV without it, and the gap that is given adds that change to the ground state's own."]}, "run_times": {"this_property": ["Our DFT code, HSE06 single point with band energies (28 atoms, 12 k-points, bands at 5 k-points): 5.5 min on 32 vCPUs (AMD EPYC)."]}}